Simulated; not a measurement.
{"formula": "Sr2Ag7In12", "space_group": "P-6", "property": "plasma frequency and Fermi velocity", "method": {"name": "r²SCAN", "program": "The DFT code and BoltzTraP2 26.3.1", "known_error": "In our tests on 28 metals, its plasma frequencies missed the measured ones by 13% in the median and were mostly too high, most of all in the magnets Fe and FeSn, at 1.7 and 2.6 times the measured."}, "notes": ["BoltzTraP2 interpolated the bands from 924 irreducible k-points. The sums over the Fermi surface are at 300 K, without spin–orbit coupling. The plasma frequency is Drude's, unscreened. All electrons are taken to have one mean free path λ, which isn't calculated. Correlations that make electrons heavier are left out."], "structure": {"cell": {"a": 11.405, "c": 4.442}, "sites": [["Sr", "1a", 0, 0, 0], ["Sr", "1d", "1/3", "2/3", 0.5], ["Ag", "1e", "2/3", "1/3", 0], ["Ag", "3j", 0.0699, 0.4626, 0], ["Ag", "3k", 0.2434, 0.2096, 0.5], ["In", "3j", 0.1143, 0.7262, 0], ["In", "3j", 0.3824, 0.1801, 0], ["In", "3k", 0.0444, 0.2841, 0.5], ["In", "3k", 0.5353, 0.4251, 0.5]], "relaxed_in": "r²SCAN", "starting_structure": "a calculated one from the Alexandria database"}, "values": {"plasma_frequency_eV": 3.86, "rms_fermi_velocity_1e5_m_per_s": 6.02, "resistivity_times_mean_free_path_1e-16_ohm_m2": 21.4, "lowest_plasma_frequency_eV": 3.32, "highest_plasma_frequency_eV": 4.76, "resistivity_times_mean_free_path_along_best_axis_1e-16_ohm_m2": 14.9, "resistivity_times_mean_free_path_along_worst_axis_1e-16_ohm_m2": 27.3}, "ground_state": {"method": "r²SCAN", "program": "dft", "energy_above_hull_meV_per_atom": 38, "magnetic_order": "none"}, "notes_on_the_results": {"notes": ["The plasma frequency is 3.32 eV in the ab plane and 4.76 along c, with a root mean square of 3.86. On their own k-mesh, these sums have 0.37 states per eV and atom at the Fermi level.", "The resistivity times λ is 27.3 × 10⁻¹⁶ Ω m² in the ab plane and 14.9 along c, with a harmonic mean of 21.4."]}, "run_times": {"this_property": ["r²SCAN single point with band energies, 10 runs (21 atoms, 144 k-points): from 41 s (bands at 24 k-points) to 6.2 min (bands at 320 k-points) on 16 vCPUs, summing to 27 min.", "BoltzTraP2, band interpolation and Boltzmann transport, 5 runs (21 atoms, 13 bands): from 3 s (24 irreducible k-points) to 15 s (924 irreducible k-points) on 4 vCPUs (AMD EPYC), summing to 38 s.", "Together these used 7.3 vCPU-hours."]}}